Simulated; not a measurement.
{"defect": "interstitial H", "place": "1.6 Å into the amorphous SiO₂ from interface 2, β-Ga₂O₃(-201) over amorphous SiO₂", "stack": "amorphous SiO₂ on β-Ga₂O₃(-201)", "series": ["interstitial H in a stack of amorphous SiO₂ on β-Ga₂O₃(-201), by its depth at interface 2, β-Ga₂O₃(-201) over amorphous SiO₂"], "model": "The clean cell has 249 atoms and is 10.6 × 10.6 Å in the plane. It repeats 14 Å of β-Ga₂O₃ and 13 Å of amorphous SiO₂, with no vacuum. The periodic stack has 14 Å of β-Ga₂O₃(-201), at its own lattice, and 13 Å of amorphous SiO₂, with two abrupt interfaces and no hydrogen. The glass was melted and quenched between the crystal's faces, with springs to keep the crystal whole, on the learned potential NEP89, and then annealed on the learned potential PET-MAD, while a restraint kept the layers from polarising along the normal. This one was chosen from 8 that r²SCAN relaxed, by their energies, gaps, built-in fields and odd coordinations. r²SCAN aged it by keeping whichever of 210 local disturbances lowered it, and relaxed its atoms and its period. In r²SCAN its highest filled orbital is a tail state, mostly on one O atom. It is one model of many possible local structures. In HSE06 the clean stack has filled states on O up to 0.4 eV over the crystal's valence edge, which can take a hole from a defect.", "method": "Plane-wave PAW DFT in our DFT code, with waves that fade out about a cutoff of 510 eV and end at 561, the one k-point (¼, ¼, ¼) and 0.01 eV of Gaussian smearing. The meta-GGA r²SCAN and the screened hybrid HSE06 each relaxed all the atoms, at a fixed lattice. The learned potential PET-MAD, which knows no charge, relaxed 70 starts near this site and proposed 24 forms. Rough neutral single points, and then the relaxed states' orbitals, suggested which charges could be stable with the Fermi level between about -0.4 and 5.8 eV on HSE06's scale below. No charge past ±4 was tried, nor past ±2 in a cell that differs from the clean one only by an O atom or an added H. r²SCAN relaxed the likeliest forms, and some that were built by rule, with the charge +1, 0, −1 or −2. In each charge that it held, it also relaxed any new form among the lowest two that another learned potential found from those forms and 32 or more distortions. That search had two rounds, whose starts and forms are counted together, repeats included. The second had more and other distortions, and handed up to twice as many forms to r²SCAN. HSE06 relaxed the lowest of them and further starts, with the charge +1, 0 or −1. Each charge's lowest state was then solved again, in every functional, with a free spin and a search for lower electronic states. A charge counts only if it stays at the defect. Its periodic images are removed by this study's own solution of Komsa and Pasquarello's model, with a Gaussian charge and a fitted dipole between layers of calculated permittivity, lined up at the far atoms. As a check, HSE06 relaxed each state again in a cell of twice the area, without that search. A layer's band edges are calculated apart, in the same functional on a k-mesh, and lined up by the potential at its inner atoms. They are the bulk material's, and lack a thin layer's confinement, though a monolayer's are those of the lone sheet. A crystal's have r²SCAN's shift from spin–orbit coupling, which nothing else has, and a glass's lie in the tails of its bands. No energy has vibrations or temperature.", "known_errors": "Against 10 measured levels of dangling bonds at Si and SiC under SiO₂, HSE06 was 0.58 eV off on average (28% of the gap). That failed our check, as it did no better between like cases than predicting no change. On Si its +1/0 levels were on average 0.31 eV too low (28%), and its 0/−1 levels 0.13 eV too high (12%). On SiC those of a C adatom over a second-layer C, which may not be the measured centre, were 2.01 eV too high (62%). Against 46 measured levels of main-group defects in bulk crystals, placed in the middle of such stacks' channels, HSE06 gave a value for 43, and was 0.13 eV off on average (7% of the gap). That missed our marks, but beat predicting no change between like cases. Against 24 measured levels of transition metals placed likewise, HSE06 was 0.18 eV off on average (13% of the gap). That passed our check. Against 9 measured levels in insulators, which are less surely assigned, HSE06 gave a value for 7, and was 0.54 eV off on average (8% of the insulator's calculated gap), mostly too low. That missed our marks, but beat predicting no change between like cases. Against 36 measured valence offsets at insulators, HSE06 was 0.73 eV off on average (36% of their size), mostly too low. That missed our marks, but beat predicting no change between like cases. HSE06's isotropic hyperfine couplings were a median of 22% from 9 measured ones. That missed our marks, but beat predicting no change between like cases. This stack's HSE06 barrier for holes from β-Ga₂O₃ into amorphous SiO₂, as a mean over its interfaces, is 0.39 eV (39%) under the median of 3 laboratories' measurements, which span 0.8 eV. A 4×4 k-mesh moved r²SCAN's formation energies of seven defects by up to 0.03 eV (about 1%) in a stack on Si that is 12 Å wide, and a Si vacancy's by 0.18 eV (about 5%) in one of 11 Å. The search for forms had one round unless the method says two, and it can miss a lower one, above all in a glass. After one round, a harder search put some charge over 0.1 eV lower in r²SCAN in 18 of 70 random defects, by 0.55 eV on average (19% of those formation energies) and up to 1.3. After two, a third round did so in 8 of 50 others, by 0.47 eV on average (23% of those formation energies) and up to 1.0. A state with fewer than two unpaired electrons had our DFT code's light search for lower electronic states, and its standard one lowered none of 180 such states. In 139 defects, VASP's r²SCAN levels on the same structures differed by 0.02 eV on average (0.8% of the first layer's HSE06 gap).", "notes": ["In HSE06's charge 0 the H is no atom or hydride, but still a proton on an anion, and each electron beyond charge +1 lies on the stack's own atoms beside it.", "The defect may have further levels in its own layer's wider gap, since a charge whose orbital lies in the bands of β-Ga₂O₃ can't be kept on it here.", "In charge +1 it lies 0.5 Å into the β-Ga₂O₃ from interface 2, β-Ga₂O₃(-201) over amorphous SiO₂.", "At a level outside the gap of β-Ga₂O₃, one of the two charges would in time give its carrier to those bands. It stays at the defect here, since this thin cell's gap is wider or its own atoms hold it."], "conventions": "Edges, levels and orbitals count from each functional's own valence edge of β-Ga₂O₃, where that layer comes nearest to the defect. A formation energy has the Fermi level there, and exchanges atoms with H₂ molecules. Atoms keep their numbers in the clean stack. The near atoms' places count from the defect's centre, with z across the layers. Each is at its periodic image nearest that, so a bond may cross the cell's edge. An IAO charge is an atom's charge in our DFT code's intrinsic atomic orbitals. A distortion includes any shift of whole layers against each other, which so small a cell can exaggerate.", "band_edges_eV": {"HSE06": {"β-Ga₂O₃": {"valence": 0.0, "conduction": 4.19}, "amorphous SiO₂": {"valence": -0.41, "conduction": 7.06}}, "HISS": {"β-Ga₂O₃": {"valence": 0.0, "conduction": 5.35}, "amorphous SiO₂": {"valence": -0.42, "conduction": 8.12}}, "TASK": {"β-Ga₂O₃": {"valence": 0.0, "conduction": 4.22}, "amorphous SiO₂": {"valence": -0.47, "conduction": 8.03}}, "r²SCAN": {"β-Ga₂O₃": {"valence": 0.0, "conduction": 3.02}, "amorphous SiO₂": {"valence": -0.39, "conduction": 5.98}}, "G₀W₀ from HSE06, in the bulk crystal, on HSE06's scale, with no like correction to the defect's levels": {"known_error": "G₀W₀'s edges aren't shown to be better than the hybrids'. It has no vertex terms or vibrations, its gap of Si is 1.41 eV, or 26% over the 1.12 measured at room temperature, and a start from r²SCAN made seven crystals' gaps 6 to 15% narrower.", "β-Ga₂O₃": {"valence": -1.09, "conduction": 4.38}}}, "lowest held charges as the Fermi level rises through the gap of β-Ga₂O₃": {"HSE06": ["+1", "−1"], "HISS": ["+1", "−1"], "TASK": ["+1", "−1"], "r²SCAN": ["+1"]}, "charge_transition_levels": [{"charges": "+1/0", "eV": {"HSE06": 6.29, "HISS": 7.06, "TASK": 5.86, "r²SCAN": 5.25}, "against β-Ga₂O₃": {"over the conduction edge": ["HSE06", "HISS", "TASK", "r²SCAN"]}, "in_HSE06": {"both_charges_can_be_the_lowest": false, "mass_weighted_distortion_angstrom_root_u": 9.0, "note": "The two charges differ in their bonds, so the distortion and any relaxation energy include that rebonding, which may have a barrier.", "from the edges of β-Ga₂O₃, eV": {"over_valence": 6.29, "under_conduction": -2.1}, "from the edges of amorphous SiO₂, eV": {"over_valence": 6.7, "under_conduction": 0.77}, "at the fixed atoms of charge 0": {"vertical_level_eV": 1.64, "relaxation_energy_eV": 4.65}, "eV in a cell of twice the area": 6.28}}, {"charges": "+1/−1", "eV": {"HSE06": 4.11, "HISS": 4.82, "TASK": 3.33, "r²SCAN": 3.16}, "against β-Ga₂O₃": {"in the gap": ["HSE06", "HISS", "TASK"], "over the conduction edge": ["r²SCAN"]}, "in_HSE06": {"both_charges_can_be_the_lowest": true, "mass_weighted_distortion_angstrom_root_u": 7.9, "note": "The two charges differ in their bonds, so the distortion and any relaxation energy include that rebonding, which may have a barrier.", "from the edges of β-Ga₂O₃, eV": {"over_valence": 4.11, "under_conduction": 0.08}, "from the edges of amorphous SiO₂, eV": {"over_valence": 4.52, "under_conduction": 2.95}, "eV in a cell of twice the area": 4.13}}, {"charges": "0/−1", "eV": {"HSE06": 1.93, "HISS": 2.59, "TASK": 0.8, "r²SCAN": 1.08}, "against β-Ga₂O₃": {"in the gap": ["HSE06", "HISS", "TASK", "r²SCAN"]}, "in_HSE06": {"both_charges_can_be_the_lowest": false, "mass_weighted_distortion_angstrom_root_u": 11.2, "note": "The two charges differ in their bonds, so the distortion and any relaxation energy include that rebonding, which may have a barrier.", "from the edges of β-Ga₂O₃, eV": {"over_valence": 1.93, "under_conduction": 2.26}, "from the edges of amorphous SiO₂, eV": {"over_valence": 2.34, "under_conduction": 5.13}, "at the fixed atoms of charge 0": {"vertical_level_eV": 4.81, "relaxation_energy_eV": 2.88}, "at the fixed atoms of charge −1": {"vertical_level_eV": 0.62, "relaxation_energy_eV": 1.31}, "eV in a cell of twice the area": 1.98}}], "U = E(q+1) + E(q−1) − 2E(q), in eV, by q": {"0": {"HSE06": -4.36, "HISS": -4.47, "TASK": -5.06, "r²SCAN": -4.17}}, "charge_states": [{"charge": "+1", "formation_energy_eV": {"HSE06": -4.23, "HISS": -4.95, "r²SCAN": -3.3}, "in_HSE06": {"net_spin_moment_mu_B": 0, "atoms": [{"atom": "H250", "bonds_angstrom": {"O123": 0.962}, "iao_charge": 0.42}], "new_bonds_angstrom": {"O123–H250": 0.96}, "largest_move_of_a_host_atom_angstrom": {"within 5 Å": 0.14, "beyond": 0.12}, "included_correction_for_periodic_images_eV": 0.07, "near_atoms_angstrom": {"O188": [-0.61, -0.19, -0.76], "Si163": [-1.7, 0.97, -0.83], "Si160": [-0.88, -1.76, -1.08], "O223": [0.64, -2.27, -1.21], "O218": [-2.03, 1.59, 0.65], "O244": [-1.8, -2.31, 0.11], "Ga2": [0.29, -0.08, 2.94], "O239": [-1.19, 2.14, -1.78], "O214": [1.91, 2.39, 0.2], "O143": [-0.26, -1.74, 2.53], "O148": [1.96, 0.48, 2.53], "O208": [-3.05, 0.29, -1.44], "Ga4": [-1.97, -2.1, 1.91], "O131": [-0.94, 1.21, 3.14], "O194": [-1.58, -2.05, -2.54], "Si177": [2.17, -2.7, -1.34], "H250": [-1.49, 4.03, 2.06], "O123": [-1.6, 4.05, 3.01]}}, "change of HSE06's formation energy in a cell of twice the area, eV": 0.01, "higher_forms_without_the_electronic_search": {"r²SCAN": [{"eV_higher": 0.54, "net_spin_moment_mu_B": 0, "new_bonds_angstrom": {"O139–H250": 0.97}}, {"eV_higher": 0.83, "net_spin_moment_mu_B": 0, "new_bonds_angstrom": {"O131–H250": 1.01}}, {"eV_higher": 0.87, "net_spin_moment_mu_B": 0, "new_bonds_angstrom": {"O147–H250": 0.97}, "broken_bonds_angstrom": {"Ga13–O147": 2.68}}, {"eV_higher": 1.68, "net_spin_moment_mu_B": 0, "new_bonds_angstrom": {"O188–H250": 0.97}}]}}, {"charge": "0", "formation_energy_eV": {"HSE06": 2.07, "HISS": 2.11, "r²SCAN": 1.95}, "in_HSE06": {"net_spin_moment_mu_B": 1, "atoms": [{"atom": "H250", "bonds_angstrom": {"O188": 1.039}, "iao_charge": 0.33}, {"atom": "Ga2", "bonds_angstrom": {"O131": 1.84, "O143": 1.846, "O148": 1.85}, "bond_angles_degrees": [108.2, 108.7, 115.4], "iao_charge": 0.82, "iao_charge_in_the_clean_stack": 1.18}, {"atom": "O105", "bonds_angstrom": {"Ga17": 1.87, "Ga11": 1.913, "Ga12": 1.98}, "bond_angles_degrees": [113.9, 121.2, 121.4], "iao_charge": -0.76, "iao_charge_in_the_clean_stack": -0.74}], "new_bonds_angstrom": {"O188–H250": 1.04}, "broken_bonds_angstrom": {"Ga2–O105": 3.01}, "largest_move_of_a_host_atom_angstrom": {"within 5 Å": 0.76, "beyond": 0.28}, "hirshfeld_spins": {"Ga2": 0.42, "H250": 0.14, "O188": 0.09, "O143": 0.07}, "hyperfine_couplings_MHz": [{"atom": "Ga2", "isotope": "Ga-69", "isotropic": 2412.0, "principal_values": [2317.5, 2317.9, 2600.7]}, {"atom": "O188", "isotope": "O-17", "isotropic": -112.7, "principal_values": [-139.9, -99.3, -99.1]}, {"atom": "H250", "isotope": "H-1", "isotropic": 50.8, "principal_values": [25.5, 28.4, 98.7]}, {"atom": "O143", "isotope": "O-17", "isotropic": -68.9, "principal_values": [-90.9, -58.3, -57.6]}], "localised_orbitals": [{"eV": 2.43, "spin": "up", "filling": 1.0, "share_on_the_near_atoms": 0.91, "largest_shares": {"Ga2": 0.29, "H250": 0.27, "O143": 0.08, "O148": 0.07}}, {"eV": 4.66, "spin": "down", "filling": 0.0, "share_on_the_near_atoms": 0.72, "largest_shares": {"Ga2": 0.24, "H250": 0.2, "O143": 0.06, "O148": 0.05}}], "included_correction_for_periodic_images_eV": -0.05, "near_atoms_angstrom": {"H250": [0.0, 0.0, 0.0], "O188": [-0.58, -0.11, -0.85], "Ga2": [0.2, 0.08, 2.21], "Si163": [-1.8, 1.03, -0.87], "Si160": [-0.89, -1.83, -1.08], "O223": [0.66, -2.2, -1.16], "O218": [-2.06, 1.55, 0.62], "O244": [-1.78, -2.17, 0.17], "O214": [1.91, 2.37, 0.24], "O239": [-1.26, 2.18, -1.81], "O143": [-0.28, -1.66, 2.61], "O148": [1.95, 0.53, 2.61], "O208": [-3.02, 0.21, -1.53], "O131": [-0.93, 1.21, 3.13], "Ga4": [-1.97, -2.07, 2.03], "O194": [-1.58, -2.07, -2.53], "Si177": [2.19, -2.69, -1.31], "Ga12": [0.51, -2.71, 4.02], "Ga11": [2.84, -0.43, 3.99], "O105": [1.23, -1.05, 4.81], "Ga17": [0.14, 0.11, 5.79]}}, "change of HSE06's formation energy in a cell of twice the area, eV": 0.0, "higher_forms_without_the_electronic_search": {"HSE06": [{"eV_higher": 0.1, "net_spin_moment_mu_B": 1, "new_bonds_angstrom": {"Ga5–H250": 1.95}}], "r²SCAN": [{"eV_higher": 0.04, "net_spin_moment_mu_B": 1, "new_bonds_angstrom": {"Ga5–H250": 1.81}}]}}, {"charge": "−1", "formation_energy_eV": {"HSE06": 4.0, "HISS": 4.7, "r²SCAN": 3.03}, "in_HSE06": {"net_spin_moment_mu_B": 0, "atoms": [{"atom": "H250", "bonds_angstrom": {"Ga5": 1.536}, "iao_charge": -0.12}, {"atom": "Ga5", "bonds_angstrom": {"H250": 1.536, "O146": 1.874, "O147": 1.898, "O134": 1.923}, "bond_angles_degrees": [98.2, 99.1, 101.3, 105.5, 122.2, 126.1], "iao_charge": 0.89, "iao_charge_in_the_clean_stack": 1.21}, {"atom": "O199", "bonds_angstrom": {"Si172": 1.62, "Ga1": 1.884}, "bond_angles_degrees": [136.2], "iao_charge": -0.86, "iao_charge_in_the_clean_stack": -0.81}], "new_bonds_angstrom": {"Ga5–H250": 1.54}, "broken_bonds_angstrom": {"Ga5–O199": 2.45}, "largest_move_of_a_host_atom_angstrom": {"within 5 Å": 0.53, "beyond": 0.38}, "localised_orbitals": [{"eV": 1.21, "spin": "both", "filling": 1.0, "share_on_the_near_atoms": 0.84, "largest_shares": {"H250": 0.37, "O147": 0.16, "O199": 0.12, "Ga5": 0.07}}], "included_correction_for_periodic_images_eV": 0.04, "near_atoms_angstrom": {"O188": [-0.6, -0.13, -0.92], "Si163": [-1.74, 0.97, -0.83], "Si160": [-0.86, -1.73, -1.16], "O218": [-2.04, 1.46, 0.67], "O223": [0.64, -2.14, -1.57], "O244": [-1.6, -2.28, 0.14], "Ga2": [0.34, -0.08, 2.98], "O214": [1.92, 2.34, 0.19], "O239": [-1.32, 2.22, -1.74], "O143": [-0.18, -1.75, 2.58], "O148": [2.0, 0.48, 2.53], "O208": [-3.09, 0.27, -1.45], "Ga4": [-1.88, -2.14, 1.95], "O131": [-0.92, 1.18, 3.14], "Si177": [2.14, -2.66, -1.39], "O194": [-1.69, -2.08, -2.55], "Si172": [3.48, -2.93, 1.31], "O147": [-2.45, -3.71, 2.69], "H250": [-3.98, -3.7, 0.51], "O199": [4.12, -4.41, 1.18], "Ga5": [-4.17, -4.08, 1.98], "O134": [-5.21, -3.02, 3.19], "Ga1": [4.51, 4.63, 2.25], "O146": [-4.29, 4.8, 2.62]}}, "change of HSE06's formation energy in a cell of twice the area, eV": 0.04, "higher_forms_without_the_electronic_search": {"r²SCAN": [{"eV_higher": 1.41, "net_spin_moment_mu_B": 0, "new_bonds_angstrom": {"Ga15–H250": 1.53}, "broken_bonds_angstrom": {"Ga15–O150": 3.7}}, {"eV_higher": 1.59, "net_spin_moment_mu_B": 0, "new_bonds_angstrom": {"Ga5–O140": 1.99, "Ga9–H250": 1.68, "Ga10–H250": 1.63}, "broken_bonds_angstrom": {"Ga9–O140": 4.0, "Ga10–O117": 2.64, "Ga10–O119": 3.04}}, {"eV_higher": 1.98, "net_spin_moment_mu_B": 0, "new_bonds_angstrom": {"Si173–H250": 1.46}}, {"eV_higher": 2.88, "net_spin_moment_mu_B": 0, "new_bonds_angstrom": {"Ga9–H250": 1.47}, "broken_bonds_angstrom": {"Ga9–O115": 2.79, "Ga9–O117": 2.87, "Ga9–O130": 2.44}}]}}], "charges_tried_and_not_held": {"r²SCAN": {"−2": "an electron lay in the stack's own empty states, wholly or in part"}}, "agreement_of_the_functionals": {"formation_energies_of_one_sign": "3 of 3"}, "run_times": ["r²SCAN relaxation in our DFT code (249 atoms): 51 s on 16 vCPUs (AMD EPYC).", "search of the defect's forms with the learned potential PET-MAD, 2 runs (250 atoms): 408 to 718 s each on 16 vCPUs (AMD EPYC, Intel Xeon).", "r²SCAN single point with a search for lower states in our DFT code (249 atoms): 101 s on 16 vCPUs (AMD EPYC).", "r²SCAN rough single points on the proposed forms in our DFT code, 6 runs (250 atoms): 95 to 143 s each on 16 vCPUs (AMD EPYC, AMD EPYC 9755).", "r²SCAN relaxation in our DFT code, 30 runs (249 to 250 atoms): 11 to 35 s each on one H100.", "relaxations with a learned potential, and not DFT, 6 runs (250 atoms): 6 to 15 s each on one shared H100.", "r²SCAN single point with a search for lower states in our DFT code, 3 runs (250 atoms): 12 to 23 s each on one H100.", "HSE06 relaxation in our DFT code (249 atoms): 293 s on 16 vCPUs (AMD EPYC).", "HSE06 single point with a search for lower states in our DFT code (249 atoms): 37 s on one H200.", "HSE06 relaxation in our DFT code, 7 runs (250 to 499 atoms): 15 to 82 s each on one H100.", "HSE06 single point with a search for lower states in our DFT code, 6 runs (250 atoms): 35 to 118 s each on one H100.", "HISS single point with a search for lower states in our DFT code, 4 runs (249 to 250 atoms): 51 to 61 s each on one H100.", "TASK single point with a search for lower states in our DFT code, 3 runs (250 atoms): 12 to 15 s each on one H100.", "TASK single point with a search for lower states in our DFT code (249 atoms): 143 s on 16 vCPUs (AMD EPYC).", "HSE06 relaxation in our DFT code (498 atoms): 26 s on one H200."]}